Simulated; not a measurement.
{"formula": "MnPd9Ag2", "space_group": "P4/mmm", "property": "orbital make-up of the electronic states", "method": {"name": "r²SCAN, with Löwdin's projections of the states", "program": "our DFT code", "known_error": "In our tests on 61 crystals, our DFT code and VASP agreed within 0.05 eV on a centre and 1 point on a share nine times in ten, but another choice of orbitals often changes a share by 10 to 60% of itself, and typically moves a centre by 0.1 eV, or by 0.3 for an early metal's d and 0.7 for a metal's p."}, "notes": ["Our DFT code projects the states on free atoms' orbitals, made orthogonal by Löwdin's method, and our own script averages over energy, so counts and shares are approximate.", "A shell's centre is the mean energy of the middle 80% of its filled states, over all its element's atoms, and its marks are the means around their 10% and 90% points. Its count includes its share of the bonds, so a formally empty shell has one too.", "Energies are from the Fermi level, and states are counted down to −12 eV. A shell may have gaps between its marks, so its centre is a mean and needn't be a level. Weight in a distant band can pull a mark far out, and the centre too.", "Densities of states are of both spins, and are converged to about 5%, except beside narrow peaks and in dips. Those at the Fermi level are averaged over about 0.1 eV, so beside a steep edge they take in its tail.", "The rest of the states lies in shells that aren't named, such as most elements' outer s, or in no orbital, as between the atoms. Most metals' empty p shells aren't projected on, so their neighbours' counts and shares take in part of that weight.", "The remaining notes are on the crystal's structure and ground state.", "r²SCAN can give a metal moments that are too large, or that the real one lacks, and can choose the wrong order."], "structure": {"cell": {"a": 3.936, "c": 11.813}, "sites": [["Mn", "1a", 0, 0, 0], ["Pd", "1c", 0.5, 0.5, 0], ["Pd", "2e", 0, 0.5, 0.5], ["Pd", "2h", 0.5, 0.5, 0.3304], ["Pd", "4i", 0, 0.5, 0.1617], ["Ag", "2g", 0, 0, 0.3317]], "relaxed_in": "r²SCAN", "starting_structure": "a calculated one from the Alexandria database"}, "values": {"filled_shells": {"Mn 3d": {"electrons_per_atom": 5.4, "centre_eV": -2.85, "lower_mark_eV": -4.6, "upper_mark_eV": -1.0}, "Pd 4d": {"electrons_per_atom": 9.4, "centre_eV": -2.43, "lower_mark_eV": -4.6, "upper_mark_eV": -0.7}, "Ag 4d": {"electrons_per_atom": 9.8, "centre_eV": -4.31, "lower_mark_eV": -5.3, "upper_mark_eV": -1.9}}, "states_at_the_fermi_level_per_eV_per_atom": 0.85, "mean_states_per_eV_per_atom_in_ranges_from_the_fermi_level": {"−1.5 to 0 eV": 1.68, "−0.3 to 0 eV": 0.95, "0 to 0.3 eV": 0.66, "0 to 1.5 eV": 0.37}, "shares_at_the_fermi_level_percent": {"Pd 4d": 86, "Ag 4d": 1, "Mn 3d": 1, "the rest": 12}, "states_at_the_fermi_level_per_eV_per_atom_of_its_element": {"Mn 3d": 0.12, "Pd 4d": 0.97, "Ag 4d": 0.07}}, "ground_state": {"method": "r²SCAN", "program": "our DFT code", "energy_above_hull_meV_per_atom": 12, "magnetic_order": "ferromagnetic"}, "notes_on_the_results": {"notes": ["Within 1.5 eV of the Fermi level the density of states, per eV and atom and averaged over about 0.1 eV, is highest (2.48) at −0.85 eV. Within 1.5 eV of the Fermi level it is lowest (0.23) at the upper end of that range."]}, "run_times": {"this_property": ["Our DFT code, r²SCAN single point with density of states (12 atoms, 243 k-points, 1,734-point k-mesh for the density of states, spin-polarised): 49 s on 16 vCPUs (AMD EPYC)."]}}